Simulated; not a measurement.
{"formula": "YCd2NpO6", "space_group": "R3", "property": "magnetic ground state among collinear orders", "method": {"name": "r²SCAN+U (U = 1 eV on Np)", "program": "dft", "known_error": "Our tests don't give its error for the magnetic order of a compound of Np or Pu, and it can choose the wrong order, or give one to a crystal that really has none."}, "notes": ["The moments are spins alone, and a site's is that within a sphere whose radius is about 0.4 of its atom's shortest bond.", "A label such as O1 counts that element's sites, in the structure's order.", "The values with spin–orbit coupling rest on a further run, with no atom moved and the spins started along c. All the others leave it out. A small change in an actinide's spin doesn't show that the coupling matters little.", "The moments on neptunium are the spins alone, without the orbital moment, which opposes the spin and is usually as large or larger. The real moments on neptunium, and their order, may be quite different, or they may vanish.", "With spin–orbit coupling a gap in r²SCAN+U is usually too narrow, so it needn't be nearer the real one than the gap without."], "caution": "Some of these results are doubtful; see the notes after them.", "structure": {"cell": {"a": 5.706, "c": 15.213}, "sites": [["Y", "3a", 0, 0, 0], ["Cd", "3a", 0, 0, 0.216], ["Cd", "3a", 0, 0, 0.7215], ["Np", "3a", 0, 0, 0.5046], ["O", "9b", 0.0101, 0.3768, 0.7648], ["O", "9b", 0.0205, 0.7193, 0.5952]], "relaxed_in": "r²SCAN+U (U = 1 eV on Np)", "starting_structure": "a calculated one from the Alexandria database"}, "values": {"magnetic_order": "ferromagnetic", "kind_of_order_is_decided_in_this_method": false, "net_moment_μB_per_formula_unit": 2.0, "magnetisation_T": 0.16, "site_moments_μB": {"Np": 1.87, "O1": -0.04, "O2": -0.04}, "with_spin_orbit": {"sizes_of_spin_moments_μB": {"Np": 1.75}, "net_spin_moment_μB_per_formula_unit": 1.91}, "without_it_on_the_same_k_points": {"sizes_of_spin_moments_μB": {"Np": 1.87}, "net_spin_moment_μB_per_formula_unit": 2.0}, "list_of_orders": [{"order": "parallel spins", "energy_meV_per_magnetic_atom": 0}, {"order": "spins opposed in none of the Np–Np pairs at 5.71 Å and all at 6.05 Å", "energy_meV_per_magnetic_atom": 0.0}, {"order": "spins opposed in 2/3 of the Np–Np pairs at 5.71 Å and 1/3 at 6.05 Å", "energy_meV_per_magnetic_atom": 0.1}, {"order": "spins opposed in 2/3 of the Np–Np pairs at 5.71 Å and 2/3 at 6.05 Å", "energy_meV_per_magnetic_atom": 0.3}]}, "ground_state": {"method": "r²SCAN+U", "program": "dft", "energy_above_hull_meV_per_atom": 74}, "notes_on_the_results": {"notes": ["By their coarse meshes of k-points, the list's energies can be several meV off.", "The lowest orders that were compared lie within 1 meV per magnetic atom of each other, so in this method the crystal would order only below about 10 K, if at all, unless other pairs of spins couple more strongly.", "The magnetic order is undecided, since the lowest states are too close to rank with confidence. One of them has opposed spins and no net moment, and the values are for another.", "This is the lowest state found from five collinear starts. The list's distances and energies, per Np, are from rougher runs with fewer k-points, on the structure relaxed from parallel spins. With the full k-points, and relaxed only where that promised a gain, the best other state lies within 0.1 meV per Np of it. The gap depends on the order: in r²SCAN+U and on the same k-points, another state, with opposed spins and no net moment, has a gap that is 0.10 eV wider. The list leaves out the state without moments, which lies at +701.", "The electrons with a U may settle in several states, and this is the lowest that a search found in this cell."]}}